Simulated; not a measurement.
{"fragment": "CH3NCH", "formula": "C2H4N", "face": "Ir(111)", "about": "Part of a network of reactions for the thermal atomic layer deposition of Ir on itself. The slab was cut from the crystal at rev-vdW-DF2's lattice (a = 3.859 Å), and is 11.1 Å thick, with its lowest 67% of atoms held. In rev-vdW-DF2's tests of this slab with Cl, CO and an adatom, a finer k-mesh than the energies' moved an energy of adsorption by up to 0.02 eV (1.0%), a wider cell (where the site was the same) by 0.05 eV (2.3%), and more held layers by 0.06 eV (2.9%), where the percentages are of those energies' mean size.", "method": "Plane-wave PAW DFT. rev-vdW-DF2 made the structures and vibrations, from starts that learned potentials proposed, and r²SCAN+rVV10, optB88-vdW and RPBE are single points on those structures. optB88-vdW is close kin to rev-vdW-DF2, so their agreement shows little, and RPBE has no dispersion, so it binds large fragments too weakly. A star marks what is adsorbed. Each fragment is alone in its cell on a clean face, where a film that grows is crowded and rough. Energies are electronic, with no zero-point energy unless they say so. The slab is Ir96, with its lowest 64 atoms held, in a cell of 1.03 nm² by 27.5 Å, with a dipole correction. Its k-mesh is 2×2 shifted for structures and 3×3 shifted for energies, which are extrapolated from a Gaussian smearing of 0.2 eV. Each energy had a search for lower electronic states. rev-vdW-DF2's also tested for a magnet, and the other methods have spin only where it found one. Free molecules and solids were relaxed in rev-vdW-DF2 too, in cells and meshes of their own, and each method has one cutoff for them and the slab. Atoms count as bonded within 1.22 times the sum of their covalent radii plus 0.1 Å, and hollows of different stacking aren't told apart. Wavenumbers are with the slab held still, so by the reduced mass the stretch of a bond to one of its atoms is too low, by up to about half where that atom is much the lighter.", "search": "The learned potential PET-MAD relaxed 112 starts, which were made by docking it at random sites. It then tried 64 changes to the lowest. Another learned potential relaxed 144 more starts. DFT relaxed 5 of the proposed structures.", "known_errors": ["Against 9 binding energies of H, O and small molecules on Ru, Rh and Ir, derived from measurements, the mean absolute error was 0.33 eV (29% of the mean size) in rev-vdW-DF2, 0.49 (43%) in r²SCAN+rVV10, 0.33 (29%) in optB88-vdW and 0.29 (25%) in RPBE. In rev-vdW-DF2, all of them were too strong. RPBE's error is mostly that of NH₃ and two alkanes, which it binds too weakly or not at all. In rev-vdW-DF2, 7 differences between them of over 0.2 eV (0.61 on average) were 25% off, and 100% had the right sign. So rev-vdW-DF2 missed our pass mark (0.2 eV and 25%, with differences under 50% off and 85% right in sign). Trends between faces are barely tested. No measured case had a halogen, a precursor or a large ligand, or was on Mo or a compound.", "A random 75 early fragments were searched again, about three times as hard and from another seed. In rev-vdW-DF2 that found a state over 0.1 eV lower (3% of a mean formation energy) in 6 of them, by at most 0.8 eV. The larger ones among them had had about 50 to 65 starts on PET-MAD, where later ones have 112."], "first_starts_that_became_something_else_on_PET-MAD": {"CH3NC* + H*": 8}, "formation_energy_eV": {"reaction": "2 CH4(g) + NH3(g) → CH3NCH* + 3.5 H2(g)", "rev-vdW-DF2": 1.37, "r²SCAN+rVV10": 1.53, "optB88-vdW": 1.35, "RPBE": 2.47, "range": "1.12 eV, 67% of their mean size (0.18 eV without RPBE)", "signs": "agree"}, "in_rev-vdW-DF2": {"bonded": "C to 1 Ir; N to 1 Ir", "bonds_to_the_slab_Å": {"C1–Ir(s)": [1.99], "N3–Ir(s)": [2.05]}, "own_bonds_Å": {"C1–H2": 1.1, "C1–N3": 1.3, "N3–C4": 1.45, "C4–H5": 1.1, "C4–H6": 1.1, "C4–H7": 1.1}, "bader_charge_e": -0.12, "bader_charges_e": {"C1": 0.49, "H2": 0.07, "N3": -1.12, "C4": 0.34, "H5": 0.04, "H6": 0.04, "H7": 0.02}, "work_function_eV": {"clean": 5.75, "with_it": 4.78}, "d_band_centre_of_the_bonded_atoms_when_clean_eV": -2.13, "largest_move_of_a_slab_atom_Å": 0.15, "wavenumbers_cm-1": "74 156 175 208 297 312 428 672 813 976 1089 1090 1209 1375 1410 1431 1511 2929 2968 3003 3014", "poses_and_their_eV_above_it_on_the_structures_mesh": [["C to 1 Ir; N to 1 Ir", 0.0], ["C to 2 Ir; N to 2 Ir", 0.15]], "structure_Å": "C1 0.00 0.00 1.98; H2 0.25 -0.52 2.92; N3 -0.63 1.13 2.03; C4 -1.08 1.82 3.23; H5 -2.17 1.94 3.19; H6 -0.63 2.82 3.26; H7 -0.78 1.25 4.12; Ir(s) 0.42 -0.64 0.15; Ir(s) -0.96 1.74 0.09"}, "run_times": ["a search for a fragment's poses with the learned potential PET-MAD (103 atoms): 640 s on 16 vCPUs (AMD EPYC).", "relaxations with a learned potential, and not DFT (103 atoms): 28 s on one shared H100.", "rev-vdW-DF2 relaxation of a slab, 6 runs (96 to 103 atoms): 58 to 358 s each on 16 vCPUs (AMD EPYC).", "rev-vdW-DF2 single point on a slab, with a search for lower electronic states, 3 runs (96 to 103 atoms): 30 to 765 s each on 16 vCPUs (AMD EPYC).", "r²SCAN+rVV10 single point on a slab, with a search for lower electronic states, 2 runs (96 to 103 atoms): 206 to 333 s each on 16 vCPUs (AMD EPYC).", "optB88-vdW single point on a slab, with a search for lower electronic states, 2 runs (96 to 103 atoms): 52 to 108 s each on 16 vCPUs (AMD EPYC).", "RPBE single point on a slab, with a search for lower electronic states, 2 runs (96 to 103 atoms): 39 to 88 s each on 16 vCPUs (AMD EPYC).", "rev-vdW-DF2 force constants of an adsorbate by finite differences in the DFT code, 2 runs (103 atoms): 487 to 793 s each on 16 vCPUs (AMD EPYC)."]}